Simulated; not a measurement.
{"formula": "La3RhAl3Ge2", "space_group": "P-62m", "property": "Bader charges", "method": {"name": "r²SCAN, with Bader's analysis of the density", "program": "our DFT code", "known_error": "In our tests on over 100 crystals, our DFT code's and VASP's mean charges of an element differed by 0.01 e in the median, and by about 0.3 e at most, in perchlorates, where our DFT code's match a calculation with all the electrons."}, "notes": ["A Bader charge is not an oxidation state: in a salt it's usually smaller, and in an alloy it also counts how the atoms share the space.", "Our own script averages the atoms' charges, and gives any maximum of the density on a bond between two like atoms of a non-metal or metalloid to those atoms.", "Electrons between the atoms, as in an electride, count as an atom's unless the density has a maximum there."], "structure": {"cell": {"a": 7.295, "c": 4.405}, "sites": [["La", "3f", 0.4098, 0, 0], ["Rh", "1a", 0, 0, 0], ["Al", "3g", 0.7815, 0, 0.5], ["Ge", "2d", "1/3", "2/3", 0.5]], "relaxed_in": "r²SCAN", "starting_structure": "a calculated one from the Alexandria database"}, "values": {"mean_charges_e": {"La": 1.37, "Rh": -2.6, "Al": 0.64, "Ge": -1.72}, "mean_basin_volumes_Å3": {"La": 22.5, "Rh": 29.9, "Al": 15.8, "Ge": 29.2}}, "ground_state": {"method": "r²SCAN", "program": "our DFT code", "energy_above_hull_meV_per_atom": 55, "magnetic_order": "none"}, "run_times": {"this_property": ["Our DFT code, r²SCAN single point with Bader charges (9 atoms, 539 k-points): 42 s on 4 vCPUs (AMD EPYC)."]}}